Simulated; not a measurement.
{"formula": "ScMgAl", "space_group": "P6_3/mmc", "property": "relaxed structure and formation energy", "method": {"name": "r²SCAN", "program": "dft", "known_error": "On alloys and other crystals with few anions or none in our tests, it missed measured formation enthalpies by 0.05 eV per atom and volumes by 1.5% on average. Its competing phases and elements may have used any of our builds. Put on one zero, their energies agreed within 0.13 meV per atom in nine of ten, but about one magnetic run in fifty ended in another state."}, "notes": ["A learned potential took the relaxation's first steps, and DFT finished it. No distortion of lower symmetry was looked for, except any that an order of spins or orbitals brings, so the crystal may be unstable against one.", "The hull is built from a list of measured and predicted phases of these elements, in the same method. Most of those were relaxed by a learned potential and then loosely by DFT, which in a few left the potential's cell as it was.", "In our tests the cohesive energies of 22 transition metals missed by 0.4 eV per atom on average, and a compound carries its elements' errors in proportion.", "The states at the Fermi level are averaged over about 0.1 eV.", "The formation energy is relative to hcp Sc (ferromagnetic in r²SCAN, unlike the real metal; the moments lower that metal by about 40 meV per Sc atom), hcp Mg and fcc Al."], "values": {"formation_energy_eV_per_atom": -0.262, "energy_above_hull_meV_per_atom": 57, "cohesive_energy_eV_per_atom": 3.37, "band_gap_eV": 0.0, "states_at_fermi_level_per_eV_per_atom": 0.7, "unenhanced_sommerfeld_coefficient_mJ_per_K2_per_mol_of_atoms": 1.66, "density_g_per_cm3": 2.6, "volume_Å3_per_atom": 20.53, "magnetic_order": "none", "list_of_orders": [{"order": "parallel spins", "energy_meV_per_magnetic_atom": -4.6}, {"order": "no moments", "energy_meV_per_magnetic_atom": 0}], "dimensions_of_bonding": 3, "is_polar": false, "nearest_neighbours_Å": {"Mg–Al": 2.72, "Sc–Mg": 3.16}, "neighbours": {"Sc": "6 Mg at 3.16 Å, 6 Al at 3.16 Å and 2 Sc at 3.20 Å", "Mg": "5 Al (3 at 2.72 and 2 at 3.20 Å) and 6 Sc at 3.16 Å", "Al": "5 Mg (3 at 2.72 and 2 at 3.20 Å) and 6 Sc at 3.16 Å"}, "lowest_mixture_of_other_formulas": [{"formula": "ScAl", "space_group": "Pbam", "share_of_atoms": 0.667, "formation_energy_eV_per_atom": -0.479, "structure_is_from": "OQMD"}, {"formula": "Mg", "share_of_atoms": 0.333}], "energy_above_that_mixture_meV_per_atom": 57}, "structure": {"cell": {"a": 4.712, "c": 6.405}, "sites": [["Sc", "2a", 0, 0, 0], ["Mg", "2c", "1/3", "2/3", 0.25], ["Al", "2d", "1/3", "2/3", 0.75]], "relaxed_in": "r²SCAN", "before_relaxation": {"source": "a calculated one from the Alexandria database", "space_group": "P6_3/mmc", "cell": {"a": 4.716, "c": 6.427}, "sites": [["Sc", "2a", 0, 0, 0], ["Mg", "2c", "1/3", "2/3", 0.25], ["Al", "2d", "1/3", "2/3", 0.75]]}}, "notes_on_the_results": {"notes": ["Another structure of this formula, one built by analogy with a form of YMgAl, in space group P-62m, lies 20 meV per atom above the crystal.", "This is the lowest state found from seven collinear starts. The list's distances and energies, per Sc, are from rougher runs with fewer k-points, on the structure relaxed from parallel spins. With the two compared states relaxed and with the full k-points, the lowest of them loses its moments."]}, "run_times": {"relaxation_and_ground_state": ["The learned potential PET-MAD, first guess at the structure, which DFT may not use (6 atoms): 9 s on 4 vCPUs (AMD EPYC).", "r²SCAN single point, 14 runs: from 6 s (6 atoms, 384 k-points, light settings) to 29 s (6 atoms, 968 k-points, spin-polarised) on 4 vCPUs, summing to 3.9 min.", "r²SCAN single point, 6 runs (12 atoms, 192 k-points, spin-polarised, light settings): 7 to 10 s each on 16 vCPUs (AMD EPYC), summing to 52 s.", "r²SCAN relaxation (6 atoms, 384 k-points, 4 steps): 13 s on 4 vCPUs (Intel Xeon).", "r²SCAN relaxation (6 atoms, 968 k-points, 4 steps): 6 s on 16 vCPUs (AMD EPYC).", "r²SCAN single point with band energies (6 atoms, 486 k-points, bands at 152 k-points): 11 s on 4 vCPUs (AMD EPYC).", "Together these used 33 vCPU-minutes."]}}